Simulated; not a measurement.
{"formula": "Ba3ZrF10", "space_group": "Cmcm", "property": "phonon spectrum", "method": {"name": "harmonic phonons by finite displacements in r²SCAN", "program": "The DFT code for the forces and phonopy 4.13 for the interpolation, with our own scripts for the force constants and sums", "known_error": "In our tests of r²SCAN on insulators without moments, the highest optical frequency at Γ, without any longitudinal shift, was typically 1.3% from the measured one (91 crystals) and the entropy at 298 K 1.2% (62), with nine in ten within about 6 and 4%, but one soft polar mode was 30% too low."}, "notes": ["The force constants are from frozen waves at 6 distinct wavevectors, on a superlattice that is at least 12 Å across.", "The LO–TO splitting is from Born charges and ε∞ found by perturbation theory with r²SCAN.", "The optical frequencies at Γ are without the shift of the longitudinal modes.", "The sums over the modes are given whether or not the crystal survives to each temperature, and leave out anharmonicity and thermal expansion.", "An instability between the calculated wavevectors could be missed, as could a weak one to a uniform strain.", "The Debye temperature is that of a Debye spectrum with the same mean frequency, and can lie far from the usual one, which rests on the sound waves.", "The dispersion's lines are in the reciprocal axes of the conventional cell, and run from Γ up to the wave that doubles the primitive cell. A point with * is interpolated, which is least sure for the lowest branches, and can make a real mode imaginary. At ζ = 0 the longitudinal modes have their shift for that direction.", "Wavevectors q are in the reciprocal axes of the conventional cell. After ≡ comes the shortest equivalent one.", "The remaining notes are on the crystal's structure and ground state.", "The gap of a halide in r²SCAN is typically 25 to 35% too narrow, by our tests."], "values": {"has_imaginary_modes": false, "highest_frequency_cm-1": 548, "optical_frequencies_at_gamma_cm-1": [39, 41, 53, 65, 71, 71, 82, 83, 86, 87, 88, 91, 94, 104, 105, 108, 111, 115, 124, 129, 130, 133, 134, 135, 138, 142, 142, 144, 151, 153, 164, 175, 179, 207, 215, 218, 221, 222, 223, 224, 230, 233, 239, 241, 246, 255, 258, 264, 274, 276, 278, 281, 282, 288, 295, 295, 302, 302, 304, 305, 320, 330, 341, 349, 351, 358, 362, 363, 365, 365, 370, 376, 378, 412, 414, 416, 423, 438, 450, 539, 541], "highest_longitudinal_frequency_at_gamma_cm-1": 548, "frequencies_at_zone_boundary_cm-1": {"q = (1, 0, 0) ≡ (0, 1, 0)": [25, 47, 48, 54, 55, 57, 63, 70, 71, 73, 75, 86, 86, 92, 99, 101, 105, 106, 107, 113, 114, 114, 127, 130, 135, 139, 139, 141, 144, 146, 146, 147, 151, 160, 170, 178, 203, 206, 210, 224, 226, 227, 230, 237, 241, 244, 244, 249, 251, 266, 275, 279, 279, 280, 284, 285, 298, 298, 299, 301, 302, 304, 318, 320, 333, 338, 341, 349, 349, 358, 362, 364, 367, 368, 386, 386, 402, 408, 438, 449, 459, 466, 541, 545], "q = (1/2, 1/2, 0)": [32, 33, 39, 43, 45, 63, 66, 67, 73, 77, 82, 84, 89, 91, 92, 96, 97, 100, 113, 114, 123, 127, 127, 132, 132, 134, 135, 136, 142, 144, 148, 148, 162, 162, 171, 180, 205, 210, 215, 220, 221, 223, 235, 236, 240, 246, 246, 253, 255, 257, 262, 278, 278, 283, 284, 284, 285, 295, 298, 299, 302, 317, 319, 322, 335, 341, 350, 350, 352, 357, 363, 364, 367, 376, 377, 381, 409, 420, 438, 438, 450, 468, 540, 543], "q = (1, 0, 1/2)": [42, 42, 66, 66, 68, 68, 71, 71, 75, 75, 80, 80, 91, 91, 104, 104, 107, 107, 118, 118, 119, 119, 127, 127, 132, 132, 142, 142, 147, 147, 148, 148, 149, 149, 203, 203, 212, 212, 213, 213, 224, 224, 243, 243, 244, 244, 246, 246, 257, 257, 261, 261, 278, 278, 283, 283, 291, 291, 306, 306, 310, 310, 319, 319, 330, 330, 339, 339, 344, 344, 370, 370, 375, 375, 377, 377, 387, 387, 423, 423, 519, 519, 523, 523], "q = (0, 0, 1/2)": [48, 48, 56, 56, 66, 66, 67, 67, 71, 71, 80, 80, 94, 94, 104, 104, 105, 105, 113, 113, 122, 122, 131, 131, 131, 131, 136, 136, 142, 142, 153, 153, 159, 159, 201, 201, 215, 215, 217, 217, 219, 219, 241, 241, 245, 245, 246, 246, 250, 250, 257, 257, 276, 276, 281, 281, 294, 294, 316, 316, 322, 322, 326, 326, 328, 328, 342, 342, 345, 345, 368, 368, 373, 373, 380, 380, 381, 381, 407, 407, 519, 519, 528, 528], "q = (1/2, 1/2, 1/2)": [54, 54, 55, 55, 67, 67, 71, 71, 76, 76, 84, 84, 88, 88, 101, 101, 104, 104, 120, 120, 122, 122, 129, 129, 131, 131, 133, 133, 145, 145, 152, 152, 155, 155, 202, 202, 214, 214, 216, 216, 220, 220, 237, 237, 244, 244, 249, 249, 253, 253, 258, 258, 279, 279, 289, 289, 292, 292, 299, 299, 321, 321, 323, 323, 337, 337, 339, 339, 347, 347, 364, 364, 370, 370, 373, 373, 385, 385, 421, 421, 520, 520, 524, 524]}, "dispersion_cm-1": {"(ζ, 0, 0)": {"ζ = 0": [0, 0, 0, 39, 41, 53, 65, 71, 71, 82, 83, 86, 87, 88, 91, 94, 104, 105, 108, 111, 115, 124, 130, 133, 134, 135, 138, 138, 142, 142, 144, 151, 164, 169, 175, 179, 207, 215, 218, 222, 223, 224, 230, 233, 239, 241, 246, 250, 255, 258, 264, 274, 276, 278, 281, 282, 288, 295, 295, 302, 304, 305, 320, 330, 339, 341, 351, 358, 361, 362, 363, 365, 370, 370, 376, 378, 414, 416, 423, 438, 450, 479, 539, 541], "ζ = 1/2*": [24, 35, 37, 48, 57, 58, 58, 65, 69, 75, 78, 85, 88, 90, 96, 98, 107, 107, 109, 111, 115, 123, 128, 132, 134, 134, 135, 137, 141, 147, 148, 148, 161, 164, 171, 179, 205, 209, 215, 216, 219, 234, 235, 237, 238, 243, 245, 247, 252, 261, 264, 277, 277, 280, 283, 284, 289, 294, 297, 298, 302, 319, 321, 328, 331, 338, 350, 350, 353, 359, 360, 363, 366, 369, 384, 384, 406, 419, 438, 438, 449, 474, 541, 541], "ζ = 1": [25, 47, 48, 54, 55, 57, 63, 70, 71, 73, 75, 86, 86, 92, 99, 101, 105, 106, 107, 113, 114, 114, 127, 130, 135, 139, 139, 141, 144, 146, 146, 147, 151, 160, 170, 178, 203, 206, 210, 224, 226, 227, 230, 237, 241, 244, 244, 249, 251, 266, 275, 279, 279, 280, 284, 285, 298, 298, 299, 301, 302, 304, 318, 320, 333, 338, 341, 349, 349, 358, 362, 364, 367, 368, 386, 386, 402, 408, 438, 449, 459, 466, 541, 545]}, "(0, ζ, 0)": {"ζ = 0": [0, 0, 0, 39, 41, 53, 65, 71, 71, 82, 83, 86, 87, 88, 91, 94, 104, 108, 111, 115, 124, 125, 129, 130, 133, 134, 135, 140, 142, 142, 150, 151, 153, 164, 175, 179, 207, 215, 218, 221, 222, 223, 230, 233, 239, 241, 246, 251, 255, 258, 264, 276, 278, 281, 282, 288, 295, 295, 297, 302, 304, 305, 320, 330, 333, 341, 349, 351, 358, 363, 365, 365, 366, 370, 376, 389, 412, 416, 423, 438, 450, 457, 539, 548], "ζ = 1/2*": [26, 30, 41, 42, 53, 58, 61, 68, 70, 75, 77, 81, 89, 95, 96, 97, 101, 107, 109, 114, 115, 126, 128, 129, 136, 138, 139, 140, 141, 142, 143, 150, 155, 161, 173, 179, 204, 210, 215, 222, 224, 224, 230, 235, 240, 242, 248, 248, 255, 265, 265, 277, 279, 279, 284, 287, 293, 296, 298, 303, 303, 306, 318, 327, 331, 341, 348, 349, 353, 358, 362, 364, 367, 370, 378, 391, 402, 416, 438, 448, 449, 458, 540, 547], "ζ = 1": [25, 47, 48, 54, 55, 57, 63, 70, 71, 73, 75, 86, 86, 92, 99, 101, 105, 106, 107, 113, 114, 114, 127, 130, 135, 139, 139, 141, 144, 146, 146, 147, 151, 160, 170, 178, 203, 206, 210, 224, 226, 227, 230, 237, 241, 244, 244, 249, 251, 266, 275, 279, 279, 280, 284, 285, 298, 298, 299, 301, 302, 304, 318, 320, 333, 338, 341, 349, 349, 358, 362, 364, 367, 368, 386, 386, 402, 408, 438, 449, 459, 466, 541, 545]}, "(0, 0, ζ)": {"ζ = 0": [0, 0, 0, 39, 48, 53, 65, 71, 71, 82, 83, 86, 88, 91, 94, 95, 104, 105, 108, 111, 124, 129, 130, 132, 133, 134, 135, 138, 142, 142, 144, 151, 153, 164, 175, 207, 207, 215, 218, 221, 223, 223, 224, 230, 239, 241, 246, 249, 255, 258, 264, 274, 276, 278, 281, 286, 288, 295, 302, 302, 304, 305, 320, 326, 330, 343, 349, 351, 358, 362, 363, 365, 365, 370, 376, 378, 412, 414, 416, 423, 450, 516, 539, 541], "ζ = 1/4*": [30, 32, 48, 52, 52, 59, 65, 70, 76, 79, 80, 85, 86, 93, 95, 100, 103, 110, 115, 117, 121, 122, 127, 128, 129, 132, 138, 140, 142, 143, 152, 153, 154, 155, 183, 209, 211, 215, 218, 219, 221, 222, 232, 232, 241, 243, 244, 250, 251, 258, 259, 264, 275, 279, 281, 284, 289, 305, 306, 309, 312, 314, 314, 330, 331, 338, 341, 348, 353, 357, 358, 364, 369, 370, 376, 379, 397, 407, 410, 411, 485, 519, 535, 537], "ζ = 1/2": [48, 48, 56, 56, 66, 66, 67, 67, 71, 71, 80, 80, 94, 94, 104, 104, 105, 105, 113, 113, 122, 122, 131, 131, 131, 131, 136, 136, 142, 142, 153, 153, 159, 159, 201, 201, 215, 215, 217, 217, 219, 219, 241, 241, 245, 245, 246, 246, 250, 250, 257, 257, 276, 276, 281, 281, 294, 294, 316, 316, 322, 322, 326, 326, 328, 328, 342, 342, 345, 345, 368, 368, 373, 373, 380, 380, 381, 381, 407, 407, 519, 519, 528, 528]}}, "density_of_states": {"bin_width_cm-1": 40, "percent_of_modes": [1, 11, 12, 16, 2, 10, 11, 11, 10, 8, 3, 1, 2, 2]}, "mean_frequency_cm-1": 229, "mean_frequency_by_element_cm-1": {"Ba": 102, "Zr": 250, "F": 265}, "debye_temperature_of_the_mean_frequency_K": 440, "widest_gap_cm-1": 0, "zero_point_energy_meV_per_atom": 42.6, "vibrational_free_energy_meV_per_atom": {"50 K": 42, "100 K": 39, "200 K": 24, "298 K": -1, "600 K": -119, "1000 K": -333}, "vibrational_entropy_J_per_K_mol_atoms": {"50 K": 3.1, "100 K": 9.1, "200 K": 20.2, "298 K": 28.6, "600 K": 44.9, "1000 K": 57.4}, "isochoric_heat_capacity_J_per_K_mol_atoms": {"50 K": 5.6, "100 K": 12.3, "200 K": 19.5, "298 K": 22.1, "600 K": 24.2, "1000 K": 24.7}, "isochoric_specific_heat_at_298_K_J_per_g_K": 0.446, "mean_on_site_force_constant_N_per_m": {"Ba": 107, "Zr": 444, "F": 93}, "rms_displacement_along_one_axis_at_298_K_Å": {"Ba": 0.1, "Zr": 0.079, "F": 0.128}, "rms_displacement_along_one_axis_at_0_K_Å": {"Ba": 0.039, "Zr": 0.035, "F": 0.067}, "rms_displacement_by_axis_at_298_K_Å": {"Ba": {"a": 0.094, "b": 0.095, "c": 0.109}, "Zr": {"a": 0.078, "b": 0.083, "c": 0.076}, "F": {"a": 0.114, "b": 0.136, "c": 0.133}}}, "structure": {"cell": {"a": 10.989, "b": 13.303, "c": 6.093}, "sites": [["Ba", "4c", 0, 0.1116, 0.25], ["Ba", "8g", 0.2139, 0.3882, 0.25], ["Zr", "4c", 0, 0.6795, 0.25], ["F", "8e", 0.1386, 0, 0], ["F", "8f", 0, 0.3979, 0.0404], ["F", "8g", 0.1628, 0.5955, 0.25], ["F", "16h", 0.1171, 0.2313, 0.5399]], "relaxed_in": "r²SCAN", "starting_structure": "a calculated one from the Materials Project"}, "ground_state": {"method": "r²SCAN", "program": "dft", "energy_above_hull_meV_per_atom": 3, "magnetic_order": "none"}, "notes_on_the_results": {"notes": ["The zone's boundary is listed only where a wave doubles the cell. The softest mode there has 81% of its kinetic energy on F and 19% on Ba. F moves furthest.", "The spectrum has no gap wider than 6 cm⁻¹."]}, "run_times": {"this_property": ["r²SCAN single point (28 atoms, 32 k-points): 32 s on 4 vCPUs (AMD EPYC).", "r²SCAN single point, 108 runs: from 10 s (28 atoms, 32 k-points) to 31 s (56 atoms, 16 k-points) on 16 vCPUs, summing to 34 min.", "r²SCAN DFPT permittivity and Born charges with their ground state (28 atoms, 24 k-points, further k-points of its own for the field's response): 15 s on 16 vCPUs (AMD EPYC).", "phonopy, phonon spectrum and thermal properties from given force constants (28 atoms): 6 s on 4 vCPUs (AMD EPYC).", "phonopy, phonon density of states from given force constants (28 atoms): 3 s on 4 vCPUs (AMD EPYC).", "phonopy, phonon dispersion from given force constants (28 atoms): 2 s on 4 vCPUs (AMD EPYC).", "Together these used 9.0 vCPU-hours."]}}